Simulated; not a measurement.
{"formula": "V4O3F9", "space_group": "C2", "property": "magnetic ground state among collinear orders", "method": {"name": "r²SCAN+U (U = 1 eV on V)", "program": "dft", "known_error": "On oxides and halides with a U in our tests, it told rightly whether a magnet has a net moment or is an antiferromagnet in 158 of 184, missed measured ordered moments by 0.3 μB on average, and gave an order to 10 of 11 that really have none. Its competing phases and elements may have used one too. Put on one zero, their energies agreed within 0.13 meV per atom in nine of ten, but about one magnetic run in fifty ended in another state."}, "notes": ["The moments are spins alone, and a site's is that within a sphere whose radius is about 0.4 of its atom's shortest bond.", "A label such as V1 counts that element's sites, in the structure's order.", "In our tests on five chlorides and bromides, the gap in r²SCAN with a U was up to 1.5 eV too narrow. We have tested no fluoride, whose gap may be several eV too narrow.", "A U can give moments to a compound with one d electron that really has none, as it does the metal SrVO₃, and VO₂, whose ions really pair."], "caution": "Some of these results are doubtful; see the notes after them.", "values": {"magnetic_order": "antiferromagnetic", "kind_of_order_is_decided_in_this_method": true, "net_moment_μB_per_formula_unit": 0.0, "site_moments_μB": {"V1": [1.08, -1.08], "V2": [0.85, -0.85], "O1": [0.23, -0.23], "O2": [0.16, -0.16]}, "list_of_orders": [{"order": "the ground state's order (spins opposed in none of the V1–V1 pairs at 3.42 Å, none of the V1–V2 pairs at 3.46 Å, all of the V2–V2 pairs at 3.64 Å, none at 3.76 Å, all of the V1–V1 pairs at 3.77 Å, none of the V1–V2 pairs at 3.77 Å and all at 3.81 Å)", "energy_meV_per_magnetic_atom": -1.8}, {"order": "spins opposed in none of the V1–V1 pairs at 3.42 Å, none of the V1–V2 pairs at 3.46 Å, none of the V2–V2 pairs at 3.64 Å, all at 3.76 Å, all of the V1–V1 pairs at 3.77 Å, none of the V1–V2 pairs at 3.77 Å and all at 3.81 Å", "energy_meV_per_magnetic_atom": -0.9}, {"order": "parallel spins", "energy_meV_per_magnetic_atom": 0}, {"order": "spins opposed in all of the V1–V1 pairs at 3.42 Å, all of the V1–V2 pairs at 3.46 Å, all of the V2–V2 pairs at 3.64 Å, all at 3.76 Å, all of the V1–V1 pairs at 3.77 Å, all of the V1–V2 pairs at 3.77 Å and all at 3.81 Å", "energy_meV_per_magnetic_atom": 141}]}, "structure": {"cell": {"a": 9.252, "b": 5.111, "c": 8.854, "beta": 108.22}, "sites": [["V", "4c", 0.1126, 0, 0.879], ["V", "4c", 0.1191, 0.4568, 0.3708], ["O", "2a", 0, 0.0741, 0], ["O", "4c", 0.0108, 0.2037, 0.2959], ["F", "2b", 0, 0.5856, 0.5], ["F", "4c", 0.0035, 0.6882, 0.201], ["F", "4c", 0.2388, 0.8999, 0.7473], ["F", "4c", 0.2434, 0.7855, 0.4485], ["F", "4c", 0.2465, 0.2929, 0.9499]], "relaxed_in": "r²SCAN+U (U = 1 eV on V)", "starting_structure": "a calculated one from the Materials Project"}, "ground_state": {"method": "r²SCAN+U", "program": "dft", "energy_above_hull_meV_per_atom": 5}, "notes_on_the_results": {"notes": ["By their coarse meshes of k-points, the list's energies can be several meV off.", "Spins are parallel out to 3.46 Å, and opposed in all of the V2–V2 pairs at 3.64 Å and in none at 3.76 Å. The pairs that O or F bridges at over 140° are V–O–V at 3.42 Å (155°) and 3.46 Å (152°), all parallel; V–F–V at 3.64 Å (140°) and 3.81 Å (156°), all opposed; and V–F–V at 3.77 Å (145 to 153°), 1/3 opposed.", "This is the lowest state found from 22 collinear starts. The list's distances and energies, per V, are from rougher runs with fewer k-points, on the structure relaxed from parallel spins. With the full k-points, and relaxed only where that promised a gain, this state lies 1.8 meV per V below parallel spins. Relaxing this order promised next to no gain, so its structure is the one to which the parallel start relaxed. The list leaves out further states, from +0.4 up. In the list, the state at +141 is a metal.", "The electrons with a U may settle in several states, and this is the lowest that a search found in this cell."]}}